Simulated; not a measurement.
{"film": "amorphous Ga–Zn oxide (Ga:Zn = 1:5)", "defect": "an added O₂ molecule", "method": "Plane-wave PAW DFT in our DFT code, at the one k-point (¼, ¼, ¼) and at the film's own fixed lattice. r²SCAN found the structures, with the middle of a smooth cutoff at 330 eV in the searches and then at 540 eV. HSE06, DD-PBE0 and HISS are single points at those structures, at 510 eV. DD-PBE0 has 1/ε∞ = 0.288 of exact exchange, by the film's calculated ε∞, and HISS is a double range-separated hybrid. An even number of electrons was relaxed without spin, and then tested for a lower magnetic state in r²SCAN, but not in the hybrids. \"HSE06, relaxed\" is no single point, but has each structure converged again in HSE06. At each charge DFT relaxed starting structures about the site. Where a first round of those gave a form of the wanted sort, with an even number of electrons, a learned potential proposed more. The lowest form of that sort was taken, which needn't be the lowest in the cell. Where hops were searched, it then settled, step by step, into any lower minimum that it reaches with its charge kept, either over less than 0.2 eV or, if that minimum is no hop away, by a way no higher than its lowest hop. The film wasn't annealed about it. The two added O stay bonded: as a molecule at 0, a superoxide at −1 and a peroxide at −2. Unlike other even forms, the molecule was relaxed with spin, as a triplet, and has to keep at least 1.4 of its spin of 2 on its own atoms. Two separate added O may lie lower, and so may the charge −4, as two oxide ions. The first starts lay within about 3.5 Å of the chosen O, and were followed wherever they relaxed to. No dispersion correction was added, which would lower a molecule's energy in the film. Its turning and rattling are treated as harmonic vibrations, which is crude in a wide void. A formation energy has the Fermi level at the same method's conduction edge, counts O from ½O₂ at rest, and has Kumagai and Oba's correction for a charge's images. A level (q/q′) is the Fermi level at which those charges' lowest forms tie. Unless they say otherwise, levels are counted from the same method's conduction edge in the perfect cell, with its atoms at rest, so a positive one is in the band. The valence edge is that cell's highest filled level, and a level under it means that the holes would rather be in the band. Two charges' forms may lie at different places, and what is calculated from both then includes the energy of that move. A site that has no such form, as one that traps nothing, has no value. Two sites that lead to one form count once. Each quantity is over the sites that have it in all the methods shown, if there are at least four, and a method that lacks over a fifth of its sites isn't shown. Any groups are by the metals about the defect's anion, or for a level or a filling about the O that was taken out.", "film's_making": "The film is modelled by 7 cubic, periodic and stoichiometric cells of 150 atoms, with no surface and no hydrogen of their own. A learned potential cooled each from a melt, at 30 K/ps from 1,900 to 700 K, at no pressure. Most compositions were cooled more slowly, but those like this one then tend to crystallise. 1 more of this film's cells was dropped for beginning to crystallise. r²SCAN relaxed the cells to zero pressure, though a cube keeps a shear stress of about 1 GPa, and aged them: it put a vacancy (neutral, and +2) or a proton at each O, or a hydride beside each metal atom, relaxed, undid that and relaxed again, and kept any form that was over 0.04 eV lower with no O–O or metal–metal bond. A wider search can still find lower ones. A sputtered or ALD film isn't made so, and its structure may differ.", "known_errors": {"levels": "At 30 sites of ten such defects in three compositions, r²SCAN's search was repeated with up to twice the starts and other random shakes. Of their 55 forms, 51 kept their energy within 0.05 eV. The other four differed by 0.3 to 0.5 eV (20 to 35% of r²SCAN's mean gap), two each way, so a search can miss a lower form. In cells four times as large, relaxed again in r²SCAN at the lower cutoff and with no new search, 55 formation energies moved by 0.13 eV, and 39 levels by 0.12 (root mean squares; both about 9% of that gap). Those of charged added O, of two holes and of two trapped electrons moved by up to 0.5. At the same structures, 16 r²SCAN levels differed in VASP by 0.04 eV, and 47 formation energies by 0.08 (root mean squares; 3 and 6% of that gap). From each method's conduction edge, 27 two-electron levels of added O, and of N, F or Cl in an O's place, lay on average 0.60 eV higher in r²SCAN than in the RPA with G₀W₀'s edge, and 0.42 higher in HSE06 (20 and 14% of G₀W₀'s gap). DD-PBE0's and HISS's differed from the RPA's by 2 and 4% of it (root mean squares)."}, "lab_check": {"levels": "No energy or level of this defect in an amorphous film was compared with a measurement, so those and their trends with composition are unchecked. We found no sound measured energy of a peroxide of In, Ga or Zn. In crystals, the enthalpies of making Li₂O₂, SrO₂ and BaO₂ from their metals' oxides and O₂ were compared with measured ones, at 298 K and with r²SCAN's harmonic modes. HSE06's were too high by 0.29 eV for each added O (a root mean square; 49% of their size), which misses our bar of 0.2 eV, DD-PBE0's by 49%, HISS's by 41% and r²SCAN's by 27%. HSE06's changes between metals were off by 17% of the measured changes, within our bar of 50%. HSE06's gap of amorphous InGaZnO₄ is 21% under measured ones, and DD-PBE0's and HISS's are 8 to 9% over."}, "density_g/cm³": 5.27, "sites": "7 in 7 cells, each an O that was chosen beside its cell's widest void", "of_which_had_their_hops_searched,_and_so_could_settle_lower": 7, "mean_gap_eV": {"r²SCAN": 1.33, "HSE06": 2.52, "DD-PBE0": 3.59, "HISS": 3.41, "HSE06, relaxed": 2.55}, "sites_with_a_form_from_r²SCAN's_search,_by_charge": {"0": 7, "−1": 7, "−2": 7}, "sites_with_both_even_charges,_by_the_stablest_at_the_conduction_edge": {"r²SCAN": {"−2": 7}, "HSE06": {"−2": 7}, "DD-PBE0": {"−2": 7}, "HISS": {"−2": 7}, "HSE06, relaxed": {"−2": 6}}, "the level (0/−2) from the conduction edge, in eV": {"sites": 6, "mean": {"r²SCAN": -0.54, "HSE06": -0.86, "DD-PBE0": -1.32, "HISS": -1.31, "HSE06, relaxed": -0.87}, "standard_deviation": {"r²SCAN": 0.18, "HSE06": 0.21, "DD-PBE0": 0.2, "HISS": 0.2, "HSE06, relaxed": 0.2}, "least": {"r²SCAN": -0.66, "HSE06": -1.03, "DD-PBE0": -1.5, "HISS": -1.51, "HSE06, relaxed": -1.02}, "most": {"r²SCAN": -0.23, "HSE06": -0.51, "DD-PBE0": -0.98, "HISS": -0.99, "HSE06, relaxed": -0.52}}, "the level (0/−1) from the conduction edge, in eV": {"sites": 7, "mean": {"r²SCAN": -0.62, "HSE06": -0.97, "DD-PBE0": -1.44, "HISS": -1.43}, "standard_deviation": {"r²SCAN": 0.19, "HSE06": 0.22, "DD-PBE0": 0.22, "HISS": 0.22}, "least": {"r²SCAN": -0.87, "HSE06": -1.25, "DD-PBE0": -1.7, "HISS": -1.68}, "most": {"r²SCAN": -0.27, "HSE06": -0.55, "DD-PBE0": -1.02, "HISS": -1.01}}, "the level (−1/−2) from the conduction edge, in eV": {"sites": 6, "mean": {"r²SCAN": -0.44, "HSE06": -0.69, "DD-PBE0": -1.14, "HISS": -1.12, "HSE06, relaxed": -0.7}, "standard_deviation": {"r²SCAN": 0.23, "HSE06": 0.24, "DD-PBE0": 0.24, "HISS": 0.27, "HSE06, relaxed": 0.24}, "least": {"r²SCAN": -0.8, "HSE06": -1.1, "DD-PBE0": -1.57, "HISS": -1.6, "HSE06, relaxed": -1.11}, "most": {"r²SCAN": -0.18, "HSE06": -0.43, "DD-PBE0": -0.88, "HISS": -0.81, "HSE06, relaxed": -0.44}}, "the correlation energy U, which is the second electron's level less the first's, in eV": {"sites": 7, "mean": {"r²SCAN": 0.16, "HSE06": 0.25, "DD-PBE0": 0.26, "HISS": 0.29}, "standard_deviation": {"r²SCAN": 0.25, "HSE06": 0.26, "DD-PBE0": 0.27, "HISS": 0.29}, "least": {"r²SCAN": -0.27, "HSE06": -0.14, "DD-PBE0": -0.14, "HISS": -0.17}, "most": {"r²SCAN": 0.45, "HSE06": 0.57, "DD-PBE0": 0.59, "HISS": 0.65}}, "the formation energy at charge 0, in eV": {"sites": 6, "mean": {"r²SCAN": 0.34, "HSE06": 0.88, "DD-PBE0": 0.86, "HISS": 0.83, "HSE06, relaxed": 0.85}, "standard_deviation": {"r²SCAN": 0.24, "HSE06": 0.33, "DD-PBE0": 0.33, "HISS": 0.35, "HSE06, relaxed": 0.31}, "least": {"r²SCAN": 0.1, "HSE06": 0.5, "DD-PBE0": 0.48, "HISS": 0.42, "HSE06, relaxed": 0.49}, "most": {"r²SCAN": 0.67, "HSE06": 1.3, "DD-PBE0": 1.28, "HISS": 1.29, "HSE06, relaxed": 1.25}}, "the formation energy at charge −1, in eV": {"sites": 6, "mean": {"r²SCAN": -0.25, "HSE06": -0.08, "DD-PBE0": -0.55, "HISS": -0.58, "HSE06, relaxed": -0.11}, "standard_deviation": {"r²SCAN": 0.35, "HSE06": 0.4, "DD-PBE0": 0.41, "HISS": 0.4, "HSE06, relaxed": 0.39}, "least": {"r²SCAN": -0.78, "HSE06": -0.66, "DD-PBE0": -1.13, "HISS": -1.14, "HSE06, relaxed": -0.67}, "most": {"r²SCAN": 0.21, "HSE06": 0.48, "DD-PBE0": 0.01, "HISS": -0.01, "HSE06, relaxed": 0.43}}, "the formation energy at charge −2, in eV": {"sites": 7, "mean": {"r²SCAN": -0.68, "HSE06": -0.76, "DD-PBE0": -1.68, "HISS": -1.68, "HSE06, relaxed": -0.8}, "standard_deviation": {"r²SCAN": 0.31, "HSE06": 0.36, "DD-PBE0": 0.37, "HISS": 0.37, "HSE06, relaxed": 0.36}, "least": {"r²SCAN": -1.23, "HSE06": -1.36, "DD-PBE0": -2.28, "HISS": -2.24, "HSE06, relaxed": -1.4}, "most": {"r²SCAN": -0.32, "HSE06": -0.22, "DD-PBE0": -1.11, "HISS": -1.06, "HSE06, relaxed": -0.26}}}